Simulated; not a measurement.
{"formula": "BaIrO2", "space_group": "Cmcm", "property": "surface energy and work function", "of": {"face": "(1 1 0)", "termination": "Ba, with O at 0.13 Å beneath it as cut"}, "method": {"name": "r²SCAN on a slab", "program": "dft", "known_error": "In our r²SCAN tests on four faces of Fe and Ni, work functions were 0.25 to 1.0 eV too low, and Fe's mean surface energy matched measurement; other magnets' are untested."}, "notes": ["The slab was started in the crystal's magnetic order, and no other was tried at the face.", "The surface stress is rough: in our test on one face of a metal, it went from 0.8 to 1.9 N/m with the mesh and the thickness.", "The cut breaks 21.1 Ba–O (2.77 to 3.06 Å) bonds per nm², for the two new faces together.", "The slab is bare and stoichiometric. A learned potential (PET-OMat) chose its cut and starting positions, from which r²SCAN relaxed it, with its middle held. A reconstruction may have been missed, and no other thickness was tried.", "The values leave out spin–orbit coupling.", "The remaining notes are on the crystal's structure and ground state.", "Without a U, r²SCAN can turn an insulating oxide or halide with moments into a metal.", "r²SCAN can give a metal moments that are too large, or that the real one lacks, and can choose the wrong order."], "caution": "The crystal's structure or ground state is in some doubt; see the notes after the results.", "values": {"surface_energy_J_per_m2": 0.6, "work_function_eV": 1.96, "tensile_surface_stress_averaged_over_directions_N_per_m": 1.1, "outer_atoms_move_out_from_slab_middle_A": {"Ba": -0.24}}, "structure": {"cell": {"a": 5.687, "b": 9.411, "c": 5.165}, "sites": [["Ba", "4c", 0, 0.3473, 0.25], ["Ir", "4a", 0, 0, 0], ["O", "8g", 0.2291, 0.0921, 0.25]], "relaxed_in": "r²SCAN", "starting_structure": "a calculated one from the Alexandria database", "slab": {"atoms": 64, "thickness_A": 19.5, "surface_cell": {"a": 5.16, "b": 11.0, "gamma": 90.0}}}, "ground_state": {"method": "r²SCAN", "program": "dft", "energy_above_hull_meV_per_atom": 112, "magnetic_order": "antiferromagnetic", "kind_of_order_is_decided_in_this_method": false}, "notes_on_the_results": {"notes": ["The remaining notes are on the crystal's structure and ground state.", "The magnetic order is undecided, since the lowest states are too close to rank with confidence.", "Spin–orbit coupling takes the ground state's density of states at the Fermi level from 0.23 to 0.35 per eV per atom.", "Spin–orbit coupling takes the ground state's largest spin moment from 0.23 to 0.15 μB."]}, "run_times": {"this_property": ["The learned potential PET-OMat, first guess at the structure, which DFT may not use (32 atoms): 14 s on 4 vCPUs (AMD EPYC).", "The learned potential PET-OMat, screening and relaxations of candidate slabs, 4 runs: from 2.5 min (at most 143 atoms, 1 face) to 5.6 min (at most 96 atoms, 7 faces) on 16 vCPUs, summing to 16 min.", "r²SCAN relaxation in a fixed cell (64 atoms, 28 k-points, spin-polarised, cell with vacuum, 5 steps): 10 s on one H100 GPU.", "r²SCAN relaxation in a fixed cell, 2 runs (spin-polarised, cell with vacuum): 3.1 min (96 atoms, 14 k-points, 5 steps) and 6.1 min (64 atoms, 16 k-points, 7 steps) on 16 vCPUs.", "r²SCAN single point (64 atoms, 55 k-points, spin-polarised, cell with vacuum): 9 s on one H100 GPU.", "r²SCAN single point, 5 runs (spin-polarised): from 87 s (32 atoms, 385 k-points) to 5.8 min (64 atoms, 30 k-points, cell with vacuum) on 16 vCPUs (AMD EPYC), summing to 13 min.", "r²SCAN single point with band energies (64 atoms, 30 k-points, bands at 14 k-points, spin-polarised, cell with vacuum): 7.7 min on 16 vCPUs (AMD EPYC).", "Together these used 12 vCPU-hours and 19 s of an H100.", "These runs were for 3 cuts of its faces together."]}}